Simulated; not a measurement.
{"formula": "TiO2", "space_group": "P4_2/mnm", "property": "point defect", "of": {"defect": "Ta on Ti's site"}, "method": {"name": "r²SCAN supercell at one k-point, searched from several starting structures in PBEsol, relaxed in VASP, given its energies by single points in our DFT code, corrected for its size, and set against HSE06's band edges, with VASP's changes of energy in a larger supercell of 192 atoms", "program": "VASP 6.6.1 for the supercells' structures, with our DFT code for their energies, our DFT code for the band edges and the permittivity, and pydefect 0.10.1 for the correction", "known_error": "Twenty donors' levels were 0.15 eV from measured ones on average, but the seven deeper than 0.1 eV were 0.4 off and the worst 1.4; formation energies were 0.5 eV off for Schottky and Frenkel pairs, nearly all in halides, and a like calculation of neutral oxygen vacancies was 0.8 eV off; those tests had no larger supercell. All those tests but the oxygen vacancies' had VASP's energies for the supercells, and not our DFT code's. The cells weren't relaxed again in our DFT code, which would usually change the energies only slightly. A capture's relaxation and emission peak are more sensitive to that."}, "notes": ["Where Ta has a partly filled d or f shell, its levels are less sure, since r²SCAN misplaces such a shell.", "Only the nearest neighbours are listed, so longer bonds may be left out. In such a compound of Ti, HSE06's gap may be too wide as well as too narrow, and the levels' depths err with it. The edges' error also passes into the formation energies of charged states, and of those with a shallow or localised carrier.", "The remaining notes are on the crystal's structure and ground state.", "A real form can lie above another if it is made at high pressure or temperature. DFT can also misrank two forms, as r²SCAN puts rutile above anatase, and hcp Co above bcc.", "The gap in r²SCAN is typically 20 to 30% too narrow, by our tests."], "structure": {"cell": {"a": 4.597, "c": 2.954}, "sites": [["Ti", "2a", 0, 0, 0], ["O", "4f", 0.3046, 0.3046, 0]], "relaxed_in": "r²SCAN", "starting_structure": "a measured one from the Crystallography Open Database"}, "values": {"host_band_gap_eV": 3.38, "stable_charges": [1, 0], "further_charges_may_be_stable": true, "transition_levels": [{"charges": "+1/0", "above_valence_band_eV": 3.21, "below_conduction_band_eV": 0.17, "kind": "electron localised at the defect"}], "formation_energy_with_fermi_level_at_valence_band_top_eV": {"+1": -2.96, "0": 0.26}, "formation_energy_with_fermi_level_in_mid_gap_eV": -1.27, "growth_for_these_energies": {"favours_the_defect": "most", "chemical_potentials_from_elements_at_0_K_eV": {"Ta": -1.82, "Ti": -2.5}, "in_equilibrium_with": ["solid Ti₁₅TaO₃₂ (structure by analogy)"]}, "unpaired_electrons": {"+1": 0, "0": 1}}, "ground_state": {"method": "r²SCAN", "program": "our DFT code", "energy_above_hull_meV_per_atom": 14, "magnetic_order": "none"}, "notes_on_the_results": {"notes": ["Charges from +1 to −1 were calculated, in a supercell of 78 atoms whose images lie 9.7 Å apart. There, at one mean-value k-point, away from Γ, VASP relaxed nine defect structures with PBEsol, and then, with r²SCAN, the best at each charge that the defect held. A relaxation stops, often at its first step in the second functional, once it is predicted to gain under 4 meV more in the first or 8 meV in the second, and that gain is counted. One that runs out of steps may have up to 50 meV left. The size correction (after Kumagai and Oba) uses a static permittivity of over 200.", "Aligned by the mean electrostatic potential, HSE06's valence-band top lies 0.62 eV below r²SCAN's, and its conduction-band bottom 0.57 eV above r²SCAN's, whose gap is 2.19 eV with the supercell's settings. Unless it is said below, a deep level stays put while those edges move, so its depth changes by that edge's shift.", "The formation energies and levels are from single points in our DFT code with r²SCAN, at the same k-point, on the structures that VASP relaxed: the perfect cell's and the defect's at a charge of +1, and also as the trapped electron distorts it. The elements' energies are our DFT code's too, as the chemical potentials are. The structures, the spins, the orbitals that decide which states count, the changes in the larger supercell and the relaxation that follows a capture are VASP's. So are r²SCAN's own gap and band edges above.", "With r²SCAN, VASP also relaxed the states that are stable or nearly so in a larger supercell, of 192 atoms whose images lie 13.0 Å apart, and corrected them likewise. That changed their energies by +0.03 eV at +1 and −0.01 eV at 0 with the electron trapped. The results include those changes, while the structures, the relaxation that follows a capture and any other state's energy are the first cell's. Counting from the valence-band top, the first cell alone gave (+1/0) at 3.25 eV.", "At the level (+1/0) the electron is localised on and around one Ti (one with 6 O neighbours). Its energy is taken from the orbital that it fills, in the distorted cell with that orbital empty, since r²SCAN would spread it out, and moves with the conduction-band bottom from r²SCAN to HSE06. It isn't known whether the defect can turn negative, since no starting structure put a second electron into the first one's distortion.", "At a charge of +1, it has 6 O at 1.98 Å, where Ti had 6 O at 1.95 to 1.98 Å. At a charge of 0 the defect has the localised electron. 46% of its orbital is on one Ti, with 29% on another Ti nearby. The first Ti's 6 bonds to O, of 1.93 to 1.99 Å, change by between −0.01 and +0.10 Å.", "Lower forms of this crystal don't count as competing phases. So where a listed phase is only such a form with defects in it, as judged by its atoms' distances to their neighbours, its energy is raised by this crystal's height above that form. That raises solid Ti₁₅TaO₃₂ by 14 meV per atom, and it then stands for this crystal with as many defects.", "No figures are given for its capture of a hole at a charge of 0, since the larger supercell changed the energies of the two charges, but the atoms' relaxation between them was calculated only in the smaller one.", "O₂ is taken as no richer than at 1000 K and 1 bar, and all else is at 0 K. With the Fermi level less than 2.96 eV above the valence-band top its energy is below zero, so it would form until it had pushed the Fermi level back.", "The remaining notes are on the crystal's structure and ground state.", "The crystal lies 14 meV per atom above another structure of this formula, a measured one (COD 7206075) in space group I4_1/amd."]}, "run_times": {"this_property": ["Our DFT code, r²SCAN single point, 4 runs: from 5 s (6 atoms, 144 k-points) to 51 s (78 atoms, 1 k-point, charged cell) on 4 vCPUs, summing to 2.0 min.", "Our DFT code, HSE06 single point with band energies (6 atoms, 200 k-points, bands at 3 k-points): 17 s on 16 vCPUs (AMD EPYC).", "Our DFT code, r²SCAN single point with band energies, 2 runs (6 atoms, 490 k-points): 5 s (bands at 23 k-points) and 9 s (bands at 4 k-points) on 4 vCPUs (Intel Xeon).", "Our DFT code, r²SCAN DFPT Γ-point phonons, permittivity and Born charges with their ground state (6 atoms, 216 k-points, 216-point k-mesh for the density and further k-points of its own for the field's response): 23 s on 4 vCPUs (AMD EPYC).", "Our DFT code, r²SCAN DFPT Γ-point phonons with their ground state (6 atoms, 882 k-points): 14 s on 16 vCPUs (AMD EPYC).", "pydefect, finite-size charge corrections, 16 runs: 2 to 5 s each on 4 vCPUs, summing to 42 s.", "Its runs, timed or not, include those on the perfect crystal, and any on an element, but not those behind its hull of competing phases."]}}